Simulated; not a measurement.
{"material": "amorphous SiO₂/largely crystalline HfO₂ with an oxide layer of 50% Ra and 50% Yb", "family": "dipole layers between amorphous silica and largely crystalline hafnia", "design": {"dopant": "Yb", "codopant": "Ra", "share": 50}, "added_cations_1e14_per_cm2": {"Ra": 3.63, "Yb": 3.63}, "method": "Learned potentials made this structure. NEP89 quenched the two films, and PET-MAD relaxed them, and then, with every mass set to 25 u, melted the middle of the stack at 5000 K, held it at 3200 K for 4.5 ps, cooled it to 1400 K in 9 ps and then to 100 K, and relaxed it. r²SCAN in VASP at 420 eV (PAW, Γ point, dipole correction) then relaxed it for up to 12 steps, towards 0.12 eV/Å. Atoms tagged 0 stayed where the potentials put them, and those tagged 2 moved as one body. A threshold shift is the vacuum step of a blank, which is the same stack with a layer of HfO₂, less this stack's. The learned potential is poor for open 4f shells, so it melted Lu in place of Yb, and only the DFT relaxation tells the two apart. There Yb is trivalent, with its 4f electrons held in the core, so their levels are left out of the gap. Our DFT code has no PAW file of Eu, Gd or Yb with 4f in the core, so VASP calculated these cells. The undoped ones are our DFT code's.", "check_against_measurements": "This method missed its check: for six elements, differences between mean shifts were 0.32 V off, where 0.25 was allowed and predicting no change gives 0.44. That supports a large change's direction, and not its size. The other quantities are unchecked. No measured shift was compared for Ra. No measured shift was compared for Yb.", "limits": "There is no silicon channel, gate metal or fixed charge, and the layer was put at the interface by hand. The potentials have no explicit long-range electrostatics. PET-MAD's energies favour large dipoles more than r²SCAN's do, so it probably exaggerates differences between layers. The slab's free faces can set its gap. The melt's height is fixed by an assumed volume for each oxide, which the added thickness mostly repeats.", "note": "This is one small glass. Its step scatters from glass to glass by 0.6 to 1.2 V, depending on the layer, so only the mean of many is a prediction. A state's shares are of its weight inside VASP's PAW spheres, and another division would give other shares.", "zero_of_the_shifts": "The blank only adds HfO₂ to HfO₂, which should shift nothing, yet its vacuum step lies 0.26 ± 0.05 V from that of the stack with no layer, for an unknown cause. So the zero of these shifts is unsure by about that much, and those from the blank were mostly more negative than the measured ones.", "threshold_shift_of_all_cells_V": {"mean": -0.791, "standard_error": 0.085, "cells": 128, "mean_from_the_stack_with_no_layer": -0.526}, "r2SCAN": {"vacuum_step_hafnia_less_silica_eV": -1.071, "slab_gap_eV": 3.401, "highest_filled_state_shares": {"Si": 0.0, "O": 0.9, "Hf": 0.07, "Yb": 0.0, "Ra": 0.03}, "lowest_empty_state_shares": {"Si": 0.0, "O": 0.2, "Hf": 0.79, "Yb": 0.0, "Ra": 0.01}, "threshold_shift_V": -0.555, "largest_force_left_eV_per_angstrom": 0.097, "dopants": {"Ra": {"effective_coordination_number": 5.7, "oxygen_bond_angstrom": 2.77, "share_of_its_oxygens_on_Si": 0.44, "share_of_its_oxygens_on_Hf": 0.61}, "Yb": {"effective_coordination_number": 4.9, "oxygen_bond_angstrom": 2.19, "share_of_its_oxygens_on_Si": 0.87, "share_of_its_oxygens_on_Hf": 0.13}}, "Si_O_Si_bridges": 40, "oxygens_on_one_Si": 16, "O_O_bonds": 0}, "structure_from_the_learned_potentials": {"cell_angstrom": [10.5, 10.5, 30.0], "elements": "Si Si O O Si O O Si O Si Si Si O O O O Si Si O O O O Si O O O O O Si O Si O O O O O Si O Si O Si O O O O O O O O O Si O Si Si Si Si O Si O O O O O Si Si O O O O O O Si O O O O O O Hf O O O O O Hf O O Hf O Hf O O Hf O O O Hf Hf O Hf Hf O O Hf O O O O Hf Hf O Hf Hf Hf O O O O Hf O O O O O O O Hf O Hf Hf O O Hf O O O O Hf Hf Hf O Hf O O Yb O Yb O Ra Ra O O O O Yb Ra O O O O Ra Yb", "tags": "100111101110010111010010101001011010100111000111111010001110000100111010112212212112222221111121121222211212222121211112221111112122212121211122111111111111111111", "positions_angstrom": [[6.431, 3.678, 14.151], [10.06, 7.42, 6.482], [2.42, 7.739, 7.62], [3.544, 8.01, 9.979], [5.322, 9.173, 16.673], [0.226, 3.383, 9.553], [6.666, 5.564, 10.465], [6.4, 3.985, 7.028], [4.972, 10.059, 10.016], [2.849, 0.579, 12.074], [9.575, 3.262, 10.743], [7.18, 6.887, 6.175], [9.618, 8.591, 7.533], [5.846, 8.137, 11.497], [2.889, 2.609, 8.544], [0.858, 9.445, 10.109], [9.154, 6.047, 12.411], [6.709, 4.107, 9.729], [6.654, 5.325, 6.085], [9.572, 4.604, 11.755], [2.307, 5.9, 5.824], [6.117, 7.909, 5.445], [3.486, 2.969, 13.833], [0.992, 3.598, 7.018], [2.932, 4.25, 12.972], [8.722, 7.001, 5.616], [6.38, 4.127, 12.58], [6.251, 1.048, 8.592], [8.091, 9.01, 7.898], [7.605, 1.917, 18.056], [3.432, 8.661, 8.47], [2.399, 1.039, 10.605], [1.349, 5.298, 16.731], [0.709, 1.144, 8.465], [9.6, 7.281, 11.468], [4.889, 4.062, 7.597], [6.173, 5.65, 12.012], [2.571, 5.163, 8.298], [4.986, 8.916, 6.07], [9.703, 9.829, 12.353], [1.612, 0.156, 9.424], [3.885, 8.474, 16.493], [0.806, 8.001, 5.577], [0.138, 6.085, 7.242], [6.625, 2.439, 6.447], [9.556, 6.231, 13.945], [6.93, 0.374, 11.43], [7.495, 6.471, 12.624], [7.139, 2.224, 14.29], [4.982, 3.82, 9.881], [3.228, 5.882, 13.187], [2.778, 10.134, 8.463], [10.31, 0.763, 12.771], [1.266, 2.675, 8.353], [3.678, 4.028, 8.664], [6.469, 0.862, 6.967], [2.398, 2.499, 14.864], [4.537, 8.831, 10.981], [7.959, 3.172, 10.362], [7.447, 4.266, 8.227], [7.717, 10.283, 6.911], [4.834, 8.659, 7.676], [3.55, 8.438, 5.383], [6.479, 0.109, 9.893], [1.484, 5.181, 7.073], [7.299, 7.582, 7.661], [3.863, 1.627, 12.845], [7.682, 9.495, 9.434], [4.865, 3.353, 14.6], [5.354, 0.035, 6.042], [10.035, 1.981, 11.672], [2.321, 7.546, 6.005], [2.573, 9.646, 19.033], [5.205, 8.244, 20.433], [3.689, 4.376, 24.566], [6.134, 7.871, 24.614], [6.471, 7.999, 16.768], [6.454, 6.119, 22.801], [7.571, 0.871, 23.081], [9.345, 4.812, 16.987], [3.733, 6.116, 22.605], [2.706, 7.798, 20.977], [4.963, 0.898, 20.681], [8.988, 9.618, 22.605], [7.571, 4.37, 23.087], [8.942, 7.871, 24.562], [3.688, 0.872, 24.556], [2.322, 7.868, 23.083], [6.129, 0.866, 24.606], [2.805, 6.777, 16.617], [10.432, 8.251, 20.394], [0.265, 2.378, 16.943], [9.11, 9.949, 20.528], [7.304, 9.111, 13.793], [8.935, 0.873, 24.558], [0.443, 6.184, 19.058], [10.008, 6.672, 17.174], [10.236, 6.118, 24.19], [8.499, 6.793, 18.662], [2.322, 4.37, 23.088], [4.987, 9.617, 24.185], [6.453, 2.621, 22.799], [1.208, 9.619, 22.803], [0.446, 3.951, 18.033], [1.95, 2.814, 19.019], [6.133, 4.366, 24.617], [3.282, 6.142, 14.796], [8.981, 2.624, 22.605], [4.985, 6.117, 24.193], [2.319, 0.871, 23.086], [3.732, 2.627, 22.607], [9.448, 6.479, 20.408], [7.574, 7.868, 23.087], [3.806, 2.716, 20.367], [1.203, 6.118, 22.796], [2.402, 1.087, 21.027], [4.847, 2.249, 18.611], [5.51, 10.368, 15.608], [0.725, 2.552, 20.686], [8.94, 4.376, 24.563], [3.735, 9.616, 22.601], [1.202, 2.619, 22.796], [1.242, 7.926, 17.175], [7.893, 7.83, 20.891], [10.344, 0.86, 20.073], [2.234, 4.074, 21.074], [1.642, 7.921, 19.282], [7.978, 9.722, 18.882], [10.234, 9.618, 24.192], [4.316, 6.271, 20.376], [0.884, 7.867, 24.613], [0.878, 0.871, 24.615], [4.984, 2.619, 24.192], [3.17, 6.552, 18.663], [0.882, 4.367, 24.613], [4.871, 4.376, 20.568], [3.691, 7.87, 24.555], [3.854, 9.775, 20.555], [10.233, 2.62, 24.19], [6.749, 8.003, 19.027], [5.854, 6.246, 19.074], [6.46, 0.9, 19.197], [6.458, 9.618, 22.793], [8.981, 6.121, 22.605], [6.204, 0.432, 13.648], [7.615, 0.758, 20.943], [7.607, 7.221, 14.871], [9.935, 1.267, 14.216], [2.758, 1.101, 17.026], [9.054, 0.364, 16.484], [5.452, 9.768, 18.257], [4.734, 6.112, 12.559], [1.445, 0.275, 12.846], [3.613, 9.611, 12.138], [0.878, 8.41, 11.863], [6.688, 4.214, 17.641], [6.971, 4.935, 15.02], [9.115, 7.964, 16.077], [2.122, 6.805, 12.507], [9.985, 3.975, 19.919], [0.095, 3.774, 14.569], [7.892, 8.772, 11.758]]}, "structure_after_r2SCAN": {"cell_angstrom": [10.5, 10.5, 30.0], "elements": "Si Si O O Si O O Si O Si Si Si O O O O Si Si O O O O Si O O O O O Si O Si O O O O O Si O Si O Si O O O O O O O O O Si O Si Si Si Si O Si O O O O O Si Si O O O O O O Si O O O O O O Hf O O O O O Hf O O Hf O Hf O O Hf O O O Hf Hf O Hf Hf O O Hf O O O O Hf Hf O Hf Hf Hf O O O O Hf O O O O O O O Hf O Hf Hf O O Hf O O O O Hf Hf Hf O Hf O O Yb O Yb O Ra Ra O O O O Yb Ra O O O O Ra Yb", "tags": "100111101110010111010010101001011010100111000111111010001110000100111010112212212112222221111121121222211212222121211112221111112122212121211122111111111111111111", "positions_angstrom": [[6.388, 3.7, 14.145], [10.06, 7.42, 6.482], [2.42, 7.739, 7.62], [3.545, 7.999, 9.968], [5.37, 9.124, 16.686], [0.219, 3.381, 9.54], [6.649, 5.564, 10.451], [6.4, 3.985, 7.028], [4.974, 10.041, 10.01], [2.798, 0.573, 12.071], [9.554, 3.224, 10.72], [7.18, 6.887, 6.175], [9.618, 8.591, 7.533], [5.815, 8.114, 11.509], [2.889, 2.609, 8.544], [0.86, 9.388, 10.042], [9.154, 5.995, 12.382], [6.696, 4.101, 9.733], [6.654, 5.325, 6.085], [9.548, 4.548, 11.736], [2.307, 5.9, 5.824], [6.117, 7.909, 5.445], [3.425, 2.964, 13.837], [0.992, 3.598, 7.018], [2.865, 4.266, 13.004], [8.722, 7.001, 5.616], [6.379, 4.132, 12.562], [6.251, 1.048, 8.592], [8.091, 9.01, 7.898], [7.669, 1.793, 18.035], [3.432, 8.661, 8.47], [2.349, 1.024, 10.594], [1.397, 5.263, 16.77], [0.709, 1.144, 8.465], [9.603, 7.218, 11.424], [4.889, 4.062, 7.597], [6.155, 5.657, 12.006], [2.571, 5.163, 8.298], [4.986, 8.916, 6.07], [9.682, 9.764, 12.198], [1.593, 0.137, 9.411], [3.914, 8.455, 16.507], [0.806, 8.001, 5.577], [0.138, 6.085, 7.242], [6.625, 2.439, 6.447], [9.558, 6.159, 13.911], [6.918, 0.339, 11.448], [7.499, 6.462, 12.597], [7.132, 2.272, 14.307], [4.962, 3.824, 9.876], [3.213, 5.882, 13.219], [2.778, 10.134, 8.463], [10.242, 0.689, 12.696], [1.266, 2.675, 8.353], [3.678, 4.028, 8.664], [6.469, 0.862, 6.967], [2.359, 2.439, 14.863], [4.515, 8.829, 10.992], [7.931, 3.138, 10.345], [7.447, 4.266, 8.227], [7.717, 10.283, 6.911], [4.834, 8.659, 7.676], [3.55, 8.438, 5.383], [6.474, 0.107, 9.906], [1.484, 5.181, 7.073], [7.299, 7.582, 7.661], [3.783, 1.654, 12.807], [7.674, 9.489, 9.428], [4.825, 3.355, 14.564], [5.354, 0.035, 6.042], [10.014, 1.927, 11.612], [2.321, 7.546, 6.005], [2.646, 9.583, 19.074], [5.3, 8.185, 20.427], [3.815, 4.306, 24.566], [6.261, 7.8, 24.614], [6.524, 7.954, 16.768], [6.58, 6.048, 22.802], [7.697, 0.8, 23.082], [9.405, 4.716, 17.028], [3.86, 6.045, 22.606], [2.81, 7.722, 20.989], [5.064, 0.822, 20.707], [9.114, 9.548, 22.605], [7.698, 4.299, 23.088], [9.068, 7.801, 24.563], [3.814, 0.801, 24.557], [2.449, 7.797, 23.084], [6.256, 0.796, 24.607], [2.822, 6.749, 16.642], [10.516, 8.208, 20.416], [0.327, 2.251, 16.967], [9.18, 9.876, 20.541], [7.386, 9.067, 13.795], [9.062, 0.802, 24.558], [0.514, 6.128, 19.123], [10.081, 6.554, 17.224], [10.362, 6.048, 24.191], [8.571, 6.731, 18.694], [2.449, 4.3, 23.088], [5.114, 9.546, 24.186], [6.579, 2.55, 22.8], [1.334, 9.549, 22.804], [0.517, 3.821, 18.014], [2.056, 2.728, 19.031], [6.26, 4.295, 24.618], [3.325, 6.164, 14.818], [9.108, 2.554, 22.606], [5.111, 6.047, 24.194], [2.446, 0.8, 23.086], [3.859, 2.556, 22.607], [9.529, 6.456, 20.421], [7.7, 7.798, 23.088], [3.916, 2.639, 20.356], [1.33, 6.048, 22.797], [2.532, 1.013, 21.05], [4.949, 2.17, 18.647], [5.575, 10.322, 15.617], [0.855, 2.462, 20.681], [9.066, 4.306, 24.564], [3.862, 9.546, 22.601], [1.329, 2.549, 22.796], [1.282, 7.874, 17.242], [7.978, 7.779, 20.919], [10.459, 0.75, 20.177], [2.346, 4.0, 21.094], [1.722, 7.864, 19.315], [8.056, 9.633, 18.905], [10.361, 9.548, 24.193], [4.407, 6.208, 20.354], [1.011, 7.796, 24.614], [1.005, 0.8, 24.615], [5.111, 2.549, 24.193], [3.243, 6.502, 18.661], [1.009, 4.296, 24.614], [4.946, 4.314, 20.56], [3.818, 7.799, 24.556], [3.952, 9.716, 20.558], [10.36, 2.549, 24.191], [6.826, 7.926, 19.028], [5.93, 6.183, 19.075], [6.557, 0.822, 19.206], [6.585, 9.547, 22.794], [9.108, 6.05, 22.605], [6.332, 0.41, 13.707], [7.722, 0.697, 20.965], [7.649, 7.157, 14.879], [9.761, 1.118, 14.127], [2.866, 1.006, 17.028], [9.105, 0.194, 16.485], [5.517, 9.72, 18.264], [4.71, 6.083, 12.555], [1.381, 0.229, 12.804], [3.573, 9.612, 12.117], [0.87, 8.368, 11.808], [6.726, 4.126, 17.624], [6.908, 4.973, 15.003], [9.185, 7.804, 16.082], [2.131, 6.834, 12.529], [10.109, 3.814, 19.896], [-0.019, 3.628, 14.58], [7.879, 8.695, 11.75]]}, "run_times": ["melt and quench of 2 cells with the learned potential PET-MAD, 64 runs (162 atoms): 2,057 to 6,083 s each on 4 vCPUs (AMD EPYC, Intel Xeon).", "r²SCAN relaxation in VASP, 128 runs (162 atoms): 1,213 to 7,098 s each on 16 vCPUs (AMD EPYC, Intel Xeon).", "HSE06 single point in VASP, 4 runs (162 atoms): 1,849 to 2,240 s each on 16 vCPUs (AMD EPYC, Intel Xeon)."]}